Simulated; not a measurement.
{"formula": "BiPdTeO6", "space_group": "P-31c", "property": "refractive index and optical absorption", "method": {"name": "r²SCAN by independent particles, moved to HSE06's gap, without excitons, local fields, phonons or spin–orbit coupling", "program": "dft", "known_error": "We have no test on magnets, and in our tests on 54 other crystals with direct gaps over 1.2 eV, it missed the refractive index measured below the gap by 3% on average."}, "notes": ["Spin–orbit coupling, which is left out, may change the gap and this spectrum.", "The onsets share the error of HSE06's gap. In our one test on a magnet of a 4d or 5d metal HSE06's gap was about 2 eV wider than the measured one, and in 44 magnetic insulators of 3d metals it missed by 0.7 eV on average.", "The remaining notes are on the crystal's structure and ground state.", "r²SCAN can choose the wrong magnetic order, or give one to a crystal that really has none."], "caution": "Some of these results are doubtful; see the notes after them.", "structure": {"cell": {"a": 5.308, "c": 9.894}, "sites": [["Bi", "2b", 0, 0, 0], ["Pd", "2c", "1/3", "2/3", 0.25], ["Te", "2d", "2/3", "1/3", 0.25], ["O", "12i", 0.0218, 0.3739, 0.6398]], "relaxed_in": "r²SCAN", "starting_structure": "a calculated one from the Alexandria database"}, "values": {"refractive_index_at_long_wavelengths": 2.48, "electronic_permittivity": 6.14, "refractive_index_at_589_nm": 2.35, "refractive_index_at_589_nm_by_polarisation": {"across c": 2.47, "along c": 2.51}, "birefringence_at_long_wavelengths": 0.228, "birefringence_at_589_nm": 0.101, "abbe_number": null, "onset_of_direct_absorption_at_1_per_μm_eV": 1.92, "onset_above_band_gap_eV": 0.22, "onset_of_direct_absorption_at_10_per_μm_eV": 2.0, "direct_absorption_at_589_nm_per_μm": 39, "efficiency_of_an_ideal_solar_cell_0.5_μm_thick_by_direct_absorption_percent": 20.9}, "ground_state": {"method": "r²SCAN", "program": "dft", "energy_above_hull_meV_per_atom": 7, "magnetic_order": "antiferromagnetic"}, "notes_on_the_results": {"notes": ["Every transition is moved up by 1.23 eV, which makes the least direct gap 1.91 eV, as in HSE06. The band gap in HSE06 is 1.70 eV, and without phonons nothing is absorbed between the two.", "The transition across r²SCAN's least direct gap, at M, is weak: its Kane energy 2|p|²/m is 0.11 eV, as a mean over polarisations (0.14 across c and 0.04 along c). The first transition at that point whose mean Kane energy is 1 eV or more lies 2.81 eV higher. But absorption is strong just above that gap, so the transition across the least direct gap doesn't describe the edge.", "Some polarisation reaches 1 per μm at 1.91 eV, and at 1.99 eV all of them do, a spread of 0.09 eV. By axis, it is first reached at 1.91 eV across c and 1.97 eV along c.", "Up to 9 eV, the mean ε₂, smoothed, has 5 peaks, of which the lowest in energy and the most prominent are 5.2 at 2.1 eV, 2.4 at 2.5 eV, 4.2 at 3.9 eV and 6.6 at 5.4 eV.", "Light of 589 nm lies above the direct gap, so the index there is the real part of a complex one, which we haven't tested and which can change fast with the wavelength. The mean index doesn't rise from 656 nm to 486, where it is 3.09 and 2.17, so it has no Abbe number.", "Sunlight (AM1.5G) offers 22.4 mA/cm² above the band gap of 1.70 eV, of which a film 500 nm thick on a mirror, with no reflection at its front, absorbs 16.3 by direct transitions. With only the radiative loss of a perfect absorber with that gap, a film's efficiency would be 20.9%. That is as uncertain as the absorption near the edge.", "The shift exceeds the gap that it corrects, so the strength of the absorption near the edge is uncertain. Where that absorption is strong, the index is uncertain too, even at long wavelengths. In a magnet one shift for all transitions is crude, and those within an ion's own shell, which colour many such crystals, are missing. Its magnetic order, with its orbitals, has less symmetry than the given structure, and so adds to any difference between polarisations. Domains, or warmth, would average that part out. With Bi, spin–orbit coupling could lower the edge by anything from almost nothing to about 1.2 eV, depending on which states form it. If p, d or f levels of Bi and Te form a band edge, spin–orbit coupling mixes them, which can brighten a weak or forbidden transition, though not one that parity forbids, and can shrink the spread between polarisations.", "The order of its spins splits polarisations that the given structure makes alike, so the spread of the onsets is unsure, and the birefringence may owe something to that order.", "HSE06 can hold up moments and open a false gap in a compound of a 4d or 5d metal that is really a metal, as many ruthenates and molybdates are.", "The remaining notes are on the crystal's structure and ground state.", "A distortion to a lower symmetry strains the crystal by up to 1.9% and shifts atoms by up to 0.06 Å, which is averaged out in the structure that is given.", "Without a U, the gap in r²SCAN of a compound with moments on an open d shell can be several times too narrow."]}, "run_times": {"this_property": ["HSE06 single point with band energies (18 atoms, 32 k-points, bands at 2 k-points, spin-polarised): 88 s on 16 vCPUs (AMD EPYC).", "r²SCAN single point with independent-particle optics, 2 runs (18 atoms, 160 k-points, spin-polarised): 57 s (1 k-point for the optics, 34 empty bands) and 22 min (63 empty bands) on 16 vCPUs (AMD EPYC).", "Together these used 6.6 vCPU-hours."]}}